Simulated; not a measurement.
{"formula": "Sn2B2O5", "space_group": "P1", "property": "Seebeck coefficient against doping and temperature", "of": {"carriers": "holes"}, "method": {"name": "Boltzmann equation at a constant relaxation time, on r²SCAN's bands with spin–orbit coupling", "program": "The DFT code and BoltzTraP2 26.3.1", "known_error": "In our only tests with gaps over 1 eV in r²SCAN, on three oxides and TiCoSb, whose gaps reach 2.2 eV, it fell short of all 14 measured coefficients, typically by a third."}, "notes": ["BoltzTraP2 interpolated the bands from 268 k-points that symmetry leaves distinct, and misses further points near the edges by about 1 meV.", "Each mass is that of one parabolic band with as many holes and the same conductivity or Seebeck coefficient.", "The values without an axis are for grains of all orientations side by side. In so low a symmetry the axes are the conductivity's principal ones, which are found anew at each doping and temperature.", "While one sign of carrier conducts, the coefficient depends on how the relaxation time changes with energy, and not on its length. The second set of values has scattering in proportion to the density of states, which in doped crystals missed measurements by more, nearly always falling short, and sometimes had the wrong sign.", "The highest power factor is sought among the dopings of 10¹⁷ to 10²¹ per cm³ that give the coefficient the carriers' own sign, and leave the Fermi level within 0.5 eV of the gap.", "Doping only moves the Fermi level in the static crystal's bands, which is crude at 10²¹ per cm³. Phonon drag and polarons are left out, and whether the crystal can be so doped or so heated isn't calculated.", "The remaining notes are on the crystal's structure and ground state.", "The gap in r²SCAN is typically 20 to 30% too narrow, by our tests."], "caution": "Some of these results are doubtful; see the notes after them.", "values": {"net_doping_per_cm3": [1e+18, 1e+19, 1e+20, 1e+21], "seebeck_coefficient_microvolt_per_K": {"300 K": [723, 525, 326, 124], "600 K": [748, 550, 350, 142], "900 K": [764, 566, 367, 161]}, "seebeck_coefficient_with_scattering_by_density_of_states_microvolt_per_K": {"300 K": [694, 495, 300, 116], "600 K": [761, 563, 365, 169], "900 K": [798, 600, 401, 205]}, "seebeck_coefficient_by_axis_microvolt_per_K": {"best conducting": {"300 K": [732, 534, 336, 136], "600 K": [757, 558, 359, 151], "900 K": [772, 574, 375, 170]}, "second": {"300 K": [712, 514, 314, 106], "600 K": [733, 535, 335, 125], "900 K": [746, 548, 349, 140]}, "third": {"300 K": [718, 519, 320, 116], "600 K": [745, 546, 347, 140], "900 K": [766, 567, 368, 165]}}, "conductivity_over_relaxation_time_1e18_per_ohm_m_s": {"300 K": [0.0051, 0.051, 0.51, 4.4], "600 K": [0.0034, 0.034, 0.33, 2.9], "900 K": [0.0025, 0.025, 0.25, 2.2]}, "conductivity_over_relaxation_time_by_axis_1e18_per_ohm_m_s": {"best conducting": {"300 K": [0.0081, 0.081, 0.8, 7.3], "600 K": [0.0058, 0.058, 0.57, 5.1], "900 K": [0.0045, 0.045, 0.44, 4.0]}, "second": {"300 K": [0.0053, 0.053, 0.52, 4.2], "600 K": [0.0031, 0.031, 0.31, 2.5], "900 K": [0.0022, 0.022, 0.21, 1.8]}, "third": {"300 K": [0.002, 0.02, 0.2, 1.7], "600 K": [0.0013, 0.013, 0.13, 1.1], "900 K": [0.00095, 0.0095, 0.093, 0.81]}}, "fermi_level_below_the_valence_band_top_eV": {"300 K": [-0.16, -0.1, -0.04, 0.03], "600 K": [-0.38, -0.26, -0.14, 0.0], "900 K": [-0.59, -0.42, -0.24, -0.04]}, "conductivity_mass_in_electron_masses": {"300 K": [5.5, 5.5, 5.6, 6.4], "600 K": [8.3, 8.3, 8.4, 9.7], "900 K": [11, 11, 11, 13]}, "seebeck_mass_in_electron_masses": {"300 K": [5.9, 5.9, 5.8, 4.7], "600 K": [3.6, 3.6, 3.5, 2.8], "900 K": [2.7, 2.7, 2.7, 2.3]}, "highest_power_factor_over_relaxation_time_1e10_W_per_m_K2_s": {"300 K": 8.3, "600 K": 6.8, "900 K": 6.1}, "doping_at_that_power_factor_per_cm3": {"300 K": 5e+20, "600 K": 5e+20, "900 K": 7e+20}, "seebeck_coefficient_at_that_power_factor_microvolt_per_K": {"300 K": 193, "600 K": 200, "900 K": 200}, "gap_of_these_bands_eV": 2.6}, "structure": {"cell": {"a": 6.851, "b": 7.158, "c": 7.808, "alpha": 76.76, "beta": 77.17, "gamma": 72.99}, "sites": [["Sn", "1a", 0, 0, 0], ["Sn", "1a", 0.003, 0.0504, 0.5154], ["Sn", "1a", 0.1807, 0.5266, 0.3263], ["Sn", "1a", 0.5665, 0.9472, 0.8605], ["Sn", "1a", 0.6698, 0.468, 0.648], ["Sn", "1a", 0.7456, 0.4684, 0.179], ["B", "1a", 0.0379, 0.6313, 0.7962], ["B", "1a", 0.1864, 0.2974, 0.6969], ["B", "1a", 0.1968, 0.3375, 1.0013], ["B", "1a", 0.4974, 0.8446, 0.3984], ["B", "1a", 0.5226, 0.1455, 0.1619], ["B", "1a", 0.533, 0.1466, 0.4837], ["O", "1a", 0.0143, 0.259, 0.0804], ["O", "1a", 0.0453, 0.1679, 0.7296], ["O", "1a", 0.0676, 0.5101, 0.6732], ["O", "1a", 0.1181, 0.5547, 0.9507], ["O", "1a", 0.3061, 0.2517, 0.8409], ["O", "1a", 0.3227, 0.2792, 0.521], ["O", "1a", 0.3335, 0.3052, 0.1322], ["O", "1a", 0.4745, 0.9525, 0.2322], ["O", "1a", 0.5006, 0.6479, 0.4407], ["O", "1a", 0.5268, 0.9387, 0.5238], ["O", "1a", 0.6173, 0.2021, 0.2935], ["O", "1a", 0.6654, 0.1646, 0.6024], ["O", "1a", 0.6719, 0.1241, 0.9962], ["O", "1a", 0.903, 0.4072, 0.4052], ["O", "1a", 0.9259, 0.8256, 0.7657]], "relaxed_in": "r²SCAN", "starting_structure": "a guess, made by putting other elements into another crystal's structure, and relaxing or resizing it with learned potentials"}, "ground_state": {"method": "r²SCAN", "program": "dft", "energy_above_hull_meV_per_atom": 31, "magnetic_order": "none"}, "notes_on_the_results": {"notes": ["The holes are so heavy that they may hop rather than move in bands, which the calculation assumes.", "The bands have a gap of 2.60 eV, against a gap of 2.62 eV without spin–orbit coupling.", "Within 0.3 eV of their top, the valence bands have maxima at a point near k = (0.15, −0.18, 0.46) (2 valleys, in one spin–orbit branch), at the zone-boundary point k = (0, 0.5, 0) (one valley, in one spin–orbit branch, 0.01 eV lower) and at the zone-boundary point k = (0, 0, 0.5) (one valley, 0.22 eV lower). Here k is in the reciprocal axes of the conventional cell. Valleys with a barrier of under 15 meV between them count as one. Where the coupling parts the spins, a valley that is named for a point may lie beside it."]}, "run_times": {"this_property": ["r²SCAN+SOC single point with band energies, 3 runs (27 atoms, 36 k-points): from 43 s (bands at 62 k-points) to 3.7 min (bands at 119 k-points) on 16 vCPUs, summing to 7.5 min.", "BoltzTraP2, band interpolation and Boltzmann transport (27 atoms, 16 bands, 268 irreducible k-points): 6 s on 4 vCPUs (AMD EPYC).", "BoltzTraP2, band interpolation and search for valleys (27 atoms, 16 bands, 268 irreducible k-points): 3 s on 4 vCPUs (AMD EPYC).", "Together these used 2.0 vCPU-hours."]}}